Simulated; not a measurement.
{"title": "Diffusion of Os through Ru₂Al₃, by Ru vacancies", "series": ["Guests in Ru₂Al₃, on the Ru site", "Os in intermetallic compounds, on a host atom's site"], "method": "Plane-wave PAW DFT in our DFT code, in a neutral periodic cell of the ideal crystal, of fixed size, at 0 K, with no zero-point energy or spin–orbit coupling. The learned potential PET-MAD-S 1.6 proposed starting structures, and gives none of the values. r²SCAN relaxed them with quicker settings: a 2×2×2 k-mesh, a smearing of 0.2 eV, coarser grids, larger cores for a host's late metals, and plane waves that fade out around 390 eV. r²SCAN's energies are single points at those structures, on a 5×5×5 mesh (interpolated from a coarser one) with that cutoff at 570 eV and a search for lower electronic and magnetic states, and are extrapolated from a smearing of 0.1 eV to none. PBEsol, RPBE and optB86b-vdW gave single points on the coarse mesh, with spin only where r²SCAN has moments and with those structures stretched to each one's own lattice, and take r²SCAN's correction for the mesh.", "search": "The potential found 17 forms and tried 82 paths between them. r²SCAN then made 15 relaxations, screened the saddles that could matter by single points, and made 6 climbing-image elastic bands, from bent starts. No saddle's vibrations were calculated. The search allows one vacancy, within 5.5 Å of the guest, and at most one host atom on a wrong site, so it leaves out clusters of vacancies. This is diffusion through the perfect lattice, while in a real film grain boundaries are often much faster.", "definitions": "The migration barrier is the highest saddle of the lowest path found on which the guest can travel without end, over the defect's lowest form. The pair has to travel as a whole, so the vacancy must also get round the guest, or leave it and come back. A binding energy is positive where the two attract. The activation energies are the highest saddle over the lone guest on its site, with and without the cost of making the vacancy, and hold at low temperature while few guests are paired. But where a vacancy costs less than the binding energy, most guests on these sites are paired in equilibrium, so the one with equilibrium vacancies counts from the pair, and equals the migration barrier. Clusters aren't allowed for. A guest that prefers another sort of site has to pay that difference too. A removed host atom goes to a reservoir at either of two limits. Each is where the host meets that pure element (hexagonal close-packed Ru; face-centred cubic Al) or, if that comes first, where the other element's vacancies cost nothing. Each method has its own limits, which are named as in r²SCAN. These are outer bounds, which ignore antisites, the host's other compounds and any that the guest would form. A relaxation volume is by how much the defect would swell the crystal at a fixed shape (which the bulk modulus also assumes), and directions are on the conventional cell's three axes.", "known_errors": "Against measurements, the main method's activation energies with equilibrium vacancies, taken at a pure element's chemical potential or midway between the two and not at these records' narrower limits, were 51% off on average (2.25 eV, and at worst 101% too high, for Mo in MoSi₂) for 10 cases in TiC, ZrC, NbC, NiAl, MoSi₂, TiSi₂, CoSi₂ and TiN, and 9 were too high. That misses our mark for the values. The other functionals erred alike. The cell's size and the search's limits explain a part. The rest, which wasn't tested, is probably that real samples are off stoichiometry, and diffuse by clusters of defects or along boundaries. So diffusion in a real film may be many decades faster. The barrier wasn't checked apart from the other terms. In tests, a final mesh 1.6 times as dense moved 9 barriers by 0.01 eV on average (0.4% of their size, and 0.03 eV at most), and 21 vacancies' formation energies by 0.03 eV on average (1.4% of their size, and 0.13 eV at most). Cells of twice the size moved 14 barriers by 0.09 eV on average (3.0% of their size, and 0.39 eV at most), and 12 vacancies' formation energies by 0.07 eV on average (2.3% of their size, and 0.29 eV at most). VASP in our DFT code's place moved 7 barriers by 0.01 eV on average (0.3% of their size, and 0.02 eV at most), and 4 vacancies' formation energies by 0.01 eV on average (0.3% of their size, and 0.02 eV at most). The search can miss a lower path or form. Of 53 routes that a test searched again, twice as hard and with other potentials, 4 ended with a saddle or a resting form over 0.1 eV lower, and 2 with one that much higher, by up to 23% of the barrier. Binding energies are less sure in proportion. The denser mesh moved 7 of them by 0.03 eV on average (9% of their size, and 0.06 eV at most), and the larger cells moved 10 by 0.04 eV (10%, and 0.14 eV at most).", "doubts": ["Some of these results are doubtful; see the notes after them."], "host": {"name": "Ru₂Al₃", "structure": "Os₂Al₃ type", "space_group": "I4/mmm (139)", "r²SCAN lattice constants, Å": [3.077, 3.077, 14.287], "r²SCAN bulk modulus, GPa": 194, "supercell": "125 sites, at least 13.01 Å from their images", "formation energy, eV per atom": {"r²SCAN": -0.77, "PBEsol": -0.67, "RPBE": -0.67, "optB86b-vdW": -0.67}, "r²SCAN mean Bader charges, e": {"Ru": -2.96, "Al": 1.97}, "r²SCAN chemical potentials, in eV from the pure elements'": {"Ru-rich": {"Ru": 0.0, "Al": -1.28}, "Al-rich": {"Ru": -1.92, "Al": 0.0}}}, "values": {"migration barrier, eV": {"r²SCAN": 3.32, "PBEsol": 3.08, "RPBE": 2.85, "optB86b-vdW": 2.96}, "vacancy's formation energy, eV": {"against pure Ru": {"r²SCAN": 2.63, "PBEsol": 2.42, "RPBE": 2.33, "optB86b-vdW": 2.38}, "Ru-rich": {"r²SCAN": 2.63, "PBEsol": 2.42, "RPBE": 2.33, "optB86b-vdW": 2.38}, "Al-rich": {"r²SCAN": 0.71, "PBEsol": 0.74, "RPBE": 0.64, "optB86b-vdW": 0.71}}, "activation energy with equilibrium vacancies, eV": {"Ru-rich": {"r²SCAN": 5.93, "PBEsol": 5.48, "RPBE": 5.15, "optB86b-vdW": 5.32}, "Al-rich": {"r²SCAN": 4.02, "PBEsol": 3.8, "RPBE": 3.47, "optB86b-vdW": 3.65}}, "binding energy of the lowest pair, eV": {"r²SCAN": 0.02, "PBEsol": 0.02, "RPBE": 0.02, "optB86b-vdW": 0.02}, "activation energy at a fixed concentration of vacancies, eV": {"r²SCAN": 3.3, "PBEsol": 3.06, "RPBE": 2.83, "optB86b-vdW": 2.94}, "r²SCAN binding energy of a pair 5.3 Å apart, partly with the quicker settings, eV": 0.01, "the path's highest hop that moves the guest": {"in which": "an atom of Al moves 2.49 Å and the guest moves 2.41 Å", "its top over the lowest pair, eV": {"r²SCAN": 3.12, "PBEsol": 2.88, "RPBE": 2.76, "optB86b-vdW": 2.87}}, "directions": "That barrier is for travel within the (0 0 1) plane or any equivalent. A vacancy that goes further than 5.5 Å from the guest wasn't tried, and might open more directions at that barrier.", "migration barrier in all three dimensions (an upper bound), eV": {"r²SCAN": 7.31, "PBEsol": 7.23, "RPBE": 6.7, "optB86b-vdW": 6.93}, "agreement": "r²SCAN, PBEsol, RPBE and optB86b-vdW put the migration barrier from 2.85 to 3.32 eV, a spread of 14% of r²SCAN's value."}, "rates": {"about": "Each is log₁₀ of a rate in s⁻¹, as ν exp(−E/kT) with that functional's energy. ν is 4.7 THz, the frequency in a sine-shaped well of the limiting hop's r²SCAN height, length and mass. That leaves out the entropy and the number of equivalent hops, which can add two or more decades, and an error of 0.1 eV is 0.75 decades at 400 °C.", "one pair's passages over the highest saddle": {"100 °C": {"r²SCAN": -32.2, "PBEsol": -28.9, "RPBE": -25.8, "optB86b-vdW": -27.3}, "400 °C": {"r²SCAN": -12.2, "PBEsol": -10.4, "RPBE": -8.6, "optB86b-vdW": -9.5}, "800 °C": {"r²SCAN": -2.9, "PBEsol": -1.8, "RPBE": -0.7, "optB86b-vdW": -1.2}}}, "the lowest form, in r²SCAN": {"form": "The guest is on a site of Ru, 0.0 Å from its centre. Empty site: Ru (4.3 Å from the guest).", "guest's nearest atoms' distances, Å": {"Al": [2.53, 2.53, 2.54, 2.54, 2.63, 2.63, 2.66, 2.66, 2.83], "Ru": [2.99, 3.08, 3.09, 3.1, 3.1]}, "guest's moment, μB": 0.0, "relaxation volume, Å³": -0.9, "atoms around the guest (x y z from it, Å)": "Al -1.56 1.53 1.27; Al 1.56 1.53 1.27; Al 1.55 -1.56 1.27; Al -1.55 -1.56 1.27; Al 1.59 1.49 -1.47; Al -1.59 1.49 -1.47; Al -1.56 -1.54 -1.50; Al 1.56 -1.54 -1.50; Al 0.00 -0.01 2.83; Ru 0.00 0.01 -2.99; Ru 0.00 3.08 -0.01; Ru 0.00 -3.09 0.00; Ru 3.10 -0.02 0.02; Ru -3.10 -0.02 0.02"}, "the highest saddle, in r²SCAN": {"on a hop in which": "an atom of Al moves 2.47 Å and an atom of Al moves 2.47 Å", "guest's nearest atoms' distances, Å": {"Al": [2.52, 2.52, 2.6, 2.6, 2.62, 2.62, 2.97, 2.98, 2.98, 2.98], "Ru": [2.64, 2.64, 2.97]}, "guest's Bader charge, e": -3.42, "guest's Bader volume, Å³": 29.5, "guest's moment, μB": 0.0, "relaxation volume, Å³": 4.0, "atoms around the guest (x y z from it, Å)": "Al -0.98 0.98 -2.10; Al 0.98 -0.98 -2.10; Al -1.44 1.44 1.61; Al 1.44 -1.45 1.61; Al 1.49 1.49 1.56; Al -1.49 -1.49 1.55; Ru 1.55 1.55 -1.47; Ru -1.55 -1.55 -1.47; Ru 0.00 0.00 2.97; Al -0.03 2.97 -0.17; Al -2.97 0.03 -0.18; Al 2.97 -0.03 -0.18; Al 0.03 -2.97 -0.18"}, "path": {"about": "Energies here are r²SCAN's with the quicker settings, over form A, which is the lowest with the final ones. These hops can be repeated without end, and each round advances the guest by 3.08 Å along [1 0 0] on average.", "forms": {"A": {"energy, eV": 0.0, "form": "The guest is on a site of Ru, 0.0 Å from its centre. Empty site: Ru (4.3 Å from the guest)."}, "B": {"energy, eV": 0.01, "form": "The guest is on a site of Ru, 0.04 Å from its centre. Empty site: Ru (5.3 Å from the guest)."}, "C": {"energy, eV": 0.02, "form": "The guest is on a site of Ru, 0.04 Å from its centre. Empty site: Ru (4.3 Å from the guest)."}, "D": {"energy, eV": 1.63, "form": "The guest is on a site of Al, 0.08 Å from its centre. Empty or shared site: Ru (2.5 Å from the guest). An atom of Al (2.7 Å from the guest) stands on a site of Ru."}}, "hops": [{"from": "A", "to": "B", "in which": "an atom of Ru moves 3.05 Å", "top, eV": 2.96}, {"from": "B", "to": "C", "in which": "an atom of Ru moves 2.99 Å", "top, eV": 2.0}, {"from": "C", "to": "D", "in which": "an atom of Al moves 2.49 Å and the guest moves 2.41 Å", "top, eV": 2.87}, {"from": "D", "to": "D", "in which": "an atom of Al moves 2.47 Å and an atom of Al moves 2.47 Å", "top, eV": 3.13}, {"from": "D", "to": "C", "in which": "an atom of Al moves 2.49 Å and the guest moves 2.41 Å", "top, eV": 2.87}, {"from": "C", "to": "B", "in which": "an atom of Ru moves 2.99 Å", "top, eV": 2.0}, {"from": "B", "to": "A", "in which": "an atom of Ru moves 3.05 Å", "top, eV": 2.96}]}, "notes_on_the_results": {"doubts": ["A host atom's hop limits the path, and atoms can take wrong sites well under its top. Cycles with two host atoms on wrong sites weren't tried, so the barrier is an upper bound."]}, "run_times": ["r²SCAN relaxation of the perfect supercell, in our DFT code (125 atoms): 48 s on 16 vCPUs (AMD EPYC).", "r²SCAN single points at the full cutoff, on the fine mesh with a search for lower electronic states, and on the coarse mesh, in our DFT code, 9 runs (124 to 125 atoms): 34 to 50 s each on one H100.", "single points in PBEsol, RPBE, optB86b-vdW, in our DFT code, 4 runs (124 to 125 atoms): 10 to 35 s each on one H100.", "relaxations of a reference crystal or molecule in each functional, in our DFT code, 8 runs (1 to 5 atoms): 6 to 97 s each on 8 vCPUs (AMD EPYC, AMD EPYC 9755, Intel Xeon 6975P-C).", "a search for forms and paths with the learned potential PET-MAD-S 1.6, which only proposes structures (124 atoms): 1,634 s on 8 vCPUs (AMD EPYC).", "a stretch of the search for the lowest path, which is many r²SCAN relaxations and elastic bands, in our DFT code (124 atoms): 161 s on one H100.", "a search for single sites' forms with the learned potential PET-MAD-S 1.6, which only proposes structures, 2 runs (124 to 125 atoms): 76 to 248 s each on 4 vCPUs (Intel Xeon).", "r²SCAN relaxations of one site, in our DFT code, 2 runs (124 to 125 atoms): 99 to 112 s each on 8 vCPUs (AMD EPYC, AMD EPYC 9755)."]}